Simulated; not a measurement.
{"conductor": "CuAl2 (θ phase)", "space_group": "I4/mcm (140)", "shape": "a free-standing (101) film with both faces ending in Al that, as cut, lies 0.34 Å above the next layer, of Cu", "atoms_in_the_bare_cut's_repeat": "Al12Cu6", "cover_on_the_upper_face": "O", "nominal_thickness_nm_at_r²SCAN's_lattice": 1.12, "series": ["The (101) films of CuAl2 (θ phase) with both faces ending in Al that, as cut, lies 0.34 Å above the next layer, of Cu, with O on the upper face", "Covers on the 1.12 nm (101) film of CuAl2 (θ phase) with both faces ending in Al that, as cut, lies 0.34 Å above the next layer, of Cu"], "about": "The ballistic conductance counts the channels that are open along the current, with the atoms at rest. It's the most that this perfect periodic structure could pass, with ideal contacts, and isn't a resistivity: a real line conducts far less once it's longer than a mean free path, and roughness can scatter its surface's states most.", "method": "Plane-wave PAW DFT in VASP, in r²SCAN, PBEsol and RPBE, at 450 eV, with the datasets O, Al and Cu, about 13 Å of vacuum and no dipole correction. The structure is r²SCAN's, and in PBEsol and RPBE it's scaled evenly to that method's own bulk volume, without being relaxed again. The self-consistent run, which gives the work function, has a Gaussian smearing of 0.06 eV, and k-points that span 60 Å or more. In its fixed potential we took the bands and their slopes at 192 k-points in r²SCAN. Our own script then continued each level linearly across its cell of that mesh, found the chemical potential at 300 K, and averaged the number of open channels over the electrons' energies. The bulk's values are calculated likewise, along the same direction. The nominal thickness is that of a layer that holds the conductor's atoms at the bulk's mean volume for an atom. The adsorption energy is over the bare film and half of a molecule of O2, at 0 K and with no zero-point energy, so a negative one binds. 1 fΩ m² is 10⁻¹⁵ Ω m², and one quantum is 77.5 µS.", "structure_found_by": "It's a flat cut through the crystal. It keeps r²SCAN's bulk lattice along its plane, in the shortest repeat. PBEsol relaxed all its atoms, both as cut and from a shaken start with no symmetry. The shaken one ended no lower, to within 7 meV, so r²SCAN then relaxed the other. Longer repeats and other packings weren't searched, so it needn't be the lowest form, and a real film might reconstruct or break up. One O atom in each repeat was then set on the upper face at 6 places in turn, and the whole film was shaken and relaxed in PBEsol. Those ended up to 0.38 eV apart, and r²SCAN relaxed the lowest, in any symmetry that it nearly had and that cost it no energy. It did the same for the next that was over 0.02 eV higher, and this is the lower of the two. Other coverages, other orders and starts beneath the face weren't tried. The cover has one atom in each repeat of the bare film, or 4.3 per nm². It's perfectly ordered, so it changes the bands but scatters nothing. Its atoms lie 4.9 Å apart, in rows that are 4.7 Å apart and run at 0° to [1-1-1] and 52° to [010]. r²SCAN's relaxation has 0.1 eV of smearing, and k-points that span 40 Å or more. With those it also tried a start with parallel moments and one with mixed signs. No moment of 0.1 μB stayed that lowers the cell by 3 meV, so the final runs start with no spin.", "tests": "Our sums gave free electrons' exact conductance within 1% in one, two and three dimensions, but they can miscount at a node or a small gap, usually upwards, unless the mesh there is very fine. Several metals' bulk conductances are within about 1% of those that a second code, our DFT code, gave by another method, and CoSi's and CuAl2's within 3%. A finer mesh moved most tested bulks' by at most about 1%. In seven films, of Cu, Ru, Mo, NiAl, MoP, CoSi and NbAs, a cutoff of 600 eV, 5 Å more vacuum, denser k-points or a finer mesh for the bands moved r²SCAN's conductance by at most 1.1%, its excess energy by 0.4% and its work function by 0.03 eV (0.7%). ", "lab_check": "The conductance hasn't been checked against measurements. The work functions missed our check, on 24 clean faces of ten elements, in films of 1.5 nm or more, against Derry, Kern and Worth's recommended values (as arXiv:1902.07811 quotes them). On average r²SCAN's were 0.28 eV (5.9%) off, PBEsol's 0.20 eV (4.2%) and RPBE's 0.41 eV (8.7%), mostly too low, where our mark was 5%. Their changes between faces were 38 to 43% off, against a mark of 35%, though about 89% had the right sign.", "doubts": ["Some of these results are doubtful; see the notes after them."], "results": {"r²SCAN": {"ballistic_conductance_along": {"[1-1-1]": {"in_quanta_of_2e2_over_h_per_nm_of_width": 6.71, "per_area_of_the_cross_section_per_fOhm_m2": 0.463, "the_bulk's_per_fOhm_m2": 0.955, "over_the_bulk's": 0.485, "over_the_bare_film's": 0.854, "quanta_with_the_chemical_potential_shifted_by_eV": {"-0.2": 6.69, "-0.1": 6.61, "+0.1": 6.9, "+0.2": 6.17}, "conductivity_over_the_bulk's_if_all_states_had_one_lifetime": 0.257}, "[010]": {"in_quanta_of_2e2_over_h_per_nm_of_width": 7.54, "per_area_of_the_cross_section_per_fOhm_m2": 0.52, "the_bulk's_per_fOhm_m2": 0.928, "over_the_bulk's": 0.56, "over_the_bare_film's": 0.864, "quanta_with_the_chemical_potential_shifted_by_eV": {"-0.2": 6.8, "-0.1": 7.11, "+0.1": 7.19, "+0.2": 6.83}, "conductivity_over_the_bulk's_if_all_states_had_one_lifetime": 0.298}}, "density_of_states_at_the_chemical_potential_per_eV_and_atom_of_the_conductor": 0.335, "the_bulk's_density_of_states": 0.309, "mean_of_the_two_faces'_work_functions_eV": 4.76, "adsorption_energy_eV_per_atom": -3.72}, "PBEsol": {"lengths_scaled_by": 1.0025, "ballistic_conductance_along": {"[1-1-1]": {"in_quanta_of_2e2_over_h_per_nm_of_width": 6.73, "per_area_of_the_cross_section_per_fOhm_m2": 0.463, "the_bulk's_per_fOhm_m2": 0.983, "over_the_bulk's": 0.471, "over_the_bare_film's": 0.844, "quanta_with_the_chemical_potential_shifted_by_eV": {"-0.2": 6.83, "-0.1": 6.78, "+0.1": 6.88, "+0.2": 6.3}, "conductivity_over_the_bulk's_if_all_states_had_one_lifetime": 0.251}, "[010]": {"in_quanta_of_2e2_over_h_per_nm_of_width": 7.69, "per_area_of_the_cross_section_per_fOhm_m2": 0.529, "the_bulk's_per_fOhm_m2": 0.954, "over_the_bulk's": 0.555, "over_the_bare_film's": 0.857, "quanta_with_the_chemical_potential_shifted_by_eV": {"-0.2": 6.86, "-0.1": 7.34, "+0.1": 7.42, "+0.2": 7.17}, "conductivity_over_the_bulk's_if_all_states_had_one_lifetime": 0.297}}, "density_of_states_at_the_chemical_potential_per_eV_and_atom_of_the_conductor": 0.354, "the_bulk's_density_of_states": 0.327, "mean_of_the_two_faces'_work_functions_eV": 4.72, "adsorption_energy_eV_per_atom": -3.61}, "RPBE": {"lengths_scaled_by": 1.0202, "ballistic_conductance_along": {"[1-1-1]": {"in_quanta_of_2e2_over_h_per_nm_of_width": 6.6, "per_area_of_the_cross_section_per_fOhm_m2": 0.446, "the_bulk's_per_fOhm_m2": 0.971, "over_the_bulk's": 0.459, "over_the_bare_film's": 0.835, "quanta_with_the_chemical_potential_shifted_by_eV": {"-0.2": 7.01, "-0.1": 6.83, "+0.1": 6.78, "+0.2": 6.31}, "conductivity_over_the_bulk's_if_all_states_had_one_lifetime": 0.246}, "[010]": {"in_quanta_of_2e2_over_h_per_nm_of_width": 7.59, "per_area_of_the_cross_section_per_fOhm_m2": 0.513, "the_bulk's_per_fOhm_m2": 0.943, "over_the_bulk's": 0.544, "over_the_bare_film's": 0.847, "quanta_with_the_chemical_potential_shifted_by_eV": {"-0.2": 6.92, "-0.1": 7.36, "+0.1": 7.47, "+0.2": 7.26}, "conductivity_over_the_bulk's_if_all_states_had_one_lifetime": 0.292}}, "density_of_states_at_the_chemical_potential_per_eV_and_atom_of_the_conductor": 0.359, "the_bulk's_density_of_states": 0.335, "mean_of_the_two_faces'_work_functions_eV": 4.58, "adsorption_energy_eV_per_atom": -3.25}}, "agreement_on_the_conductance_per_area": {"[1-1-1]": {"range_across_methods_as_percent_of_their_mean": 4, "it_is": "below the bulk's in every method"}, "[010]": {"range_across_methods_as_percent_of_their_mean": 3, "it_is": "below the bulk's in every method"}}, "inside_the_film": {"about": "In r²SCAN. The shares of the conductance along [1-1-1] weigh each state by its projections on the atoms' spheres, which favour d orbitals.", "layers": 18, "spacings_of_the_top_layers_in_the_bulk_and_here_A": [[0.34, 0.274], [0.34, -0.137], [1.192, 1.59]], "the_cover": {"atoms_per_nm2": 4.3, "height_over_the_conductor's_highest_atom_A": 0.92, "bonds_within_1.25_times_its_shortest_A": {"Al": [1.75, 1.8], "Cu": [2.17]}, "percent_of_the_conductance": 3.2}, "percent_of_the_conductance_by_layer_from_the_top": [["Al", 2.4], ["Cu", 8.2], ["Al", 3.0], ["Al", 3.4], ["Cu", 8.9], ["Al", 3.7], ["Al", 3.6], ["Cu", 9.2], ["Al", 4.3], ["Al", 4.1], ["Cu", 9.7], ["Al", 3.9], ["Al", 3.6], ["Cu", 8.9], ["Al", 3.1], ["Al", 3.6], ["Cu", 8.8], ["Al", 4.1]]}, "structure_in_r²SCAN": {"repeat_A": [[4.8699, 0.0, 0.0], [1.1798, 4.7248, 0.0]], "currents'_directions": {"[1-1-1]": [1.0, 0.0, 0.0], "[010]": [0.616, -0.788, 0.0]}, "atoms_A": [["Al", 4.231, 1.705, 7.561], ["Cu", 1.781, 1.508, 7.832], ["Al", 1.777, 4.015, 8.233], ["Al", 4.262, 4.652, 9.38], ["Cu", 3.047, 2.461, 9.732], ["Al", 0.615, 1.808, 10.067], ["Al", 1.805, 4.085, 11.247], ["Cu", 4.237, 3.41, 11.599], ["Al", 2.982, 1.204, 11.923], ["Al", 0.626, 1.811, 13.11], ["Cu", 0.546, 4.321, 13.473], ["Al", 2.977, 3.65, 13.805], ["Al", 2.968, 1.229, 14.928], ["Cu", 1.74, 5.299, 15.302], ["Al", 0.398, 3.105, 15.726], ["Al", 2.721, 3.841, 17.316], ["Cu", 1.867, 1.604, 17.179], ["Al", -0.732, 0.856, 17.453], ["O", 5.514, 0.271, 18.37]]}, "notes_on_the_results": {"doubts": ["Of the bare film. An atom moved by 0.6 Å from the ideal cut, so this has partly rebuilt itself, and may no longer have the named faces or the crystal's packing."]}, "run_times": ["r²SCAN relaxation of a bulk crystal, in VASP, 2 runs (6 atoms): 89 to 274 s each on 16 vCPUs (AMD EPYC).", "r²SCAN bands of a bulk crystal, in VASP (6 atoms): 454 s on 32 vCPUs (AMD EPYC).", "PBEsol relaxation of a bulk crystal, in VASP, 2 runs (6 atoms): 40 to 126 s each on 16 vCPUs (AMD EPYC).", "PBEsol bands of a bulk crystal, in VASP (6 atoms): 163 s on 32 vCPUs (AMD EPYC).", "RPBE relaxation of a bulk crystal, in VASP, 2 runs (6 atoms): 39 to 134 s each on 16 vCPUs (AMD EPYC).", "RPBE bands of a bulk crystal, in VASP (6 atoms): 176 s on 32 vCPUs (Intel Xeon).", "PBEsol relaxation of a film, in VASP, 10 runs (18 to 19 atoms): 229 to 3,365 s each on 16 vCPUs (AMD EPYC, Intel Xeon).", "r²SCAN relaxation of a film, in VASP, 3 runs (18 to 19 atoms): 2,727 to 5,740 s each on 16 vCPUs (AMD EPYC, Intel Xeon).", "r²SCAN single point of a film, in VASP, 7 runs (18 to 19 atoms): 1,265 to 2,312 s each on 16 vCPUs (AMD EPYC, Intel Xeon).", "r²SCAN bands of a film, in VASP, 2 runs (18 to 19 atoms): 4,622 to 5,354 s each on 16 vCPUs (AMD EPYC).", "r²SCAN single point of a bulk crystal, in VASP (6 atoms): 429 s on 16 vCPUs (Intel Xeon).", "PBEsol bands of a film, in VASP, 2 runs (18 to 19 atoms): 1,993 to 2,203 s each on 16 vCPUs (AMD EPYC).", "PBEsol single point of a bulk crystal, in VASP (6 atoms): 196 s on 16 vCPUs (AMD EPYC).", "RPBE bands of a film, in VASP, 2 runs (18 to 19 atoms): 1,892 to 2,172 s each on 16 vCPUs (AMD EPYC, Intel Xeon).", "RPBE single point of a bulk crystal, in VASP (6 atoms): 186 s on 16 vCPUs (AMD EPYC).", "PBEsol relaxation of a film, in VASP, which ended unfinished, 2 runs (19 atoms): 3,043 to 3,663 s each on 16 vCPUs (AMD EPYC).", "r²SCAN relaxation of a molecule, in VASP, 2 runs (2 atoms): 24 to 63 s each on 16 vCPUs (AMD EPYC).", "r²SCAN single point of a molecule, in VASP (2 atoms): 34 s on 16 vCPUs (AMD EPYC).", "PBEsol single point of a film, in VASP (18 atoms): 750 s on 16 vCPUs (AMD EPYC).", "PBEsol relaxation of a molecule, in VASP, 2 runs (2 atoms): 14 to 30 s each on 16 vCPUs (AMD EPYC).", "PBEsol single point of a molecule, in VASP (2 atoms): 14 s on 16 vCPUs (AMD EPYC).", "RPBE single point of a film, in VASP (18 atoms): 839 s on 16 vCPUs (AMD EPYC).", "RPBE relaxation of a molecule, in VASP, 2 runs (2 atoms): 17 to 28 s each on 16 vCPUs (AMD EPYC).", "RPBE single point of a molecule, in VASP (2 atoms): 13 s on 16 vCPUs (AMD EPYC)."]}